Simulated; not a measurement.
{"formula": "Cu3Sb2", "space_group": "Ibam", "property": "relaxed structure and formation energy", "method": {"name": "r²SCAN", "program": "dft", "known_error": "On compounds other than oxides and halides in our tests, it missed measured formation enthalpies by 0.06 eV per atom and volumes by 1.6% on average. Its competing phases and elements may have used any of our builds. Put on one zero, their energies agreed within 0.13 meV per atom in nine of ten, but about one magnetic run in fifty ended in another state."}, "notes": ["The values with spin–orbit coupling rest on a further run, with no atom moved. All the others leave it out.", "The hull is built from a list of measured and predicted phases of these elements, in the same method. Most of those were relaxed by a learned potential and then loosely by DFT, which in a few left the potential's cell as it was.", "In our tests the cohesive energies of 22 transition metals missed by 0.4 eV per atom on average, and a compound carries its elements' errors in proportion.", "The states at the Fermi level are averaged over about 0.1 eV.", "A label such as Cu1 counts that element's sites, in the structure's order.", "The formation energy is relative to fcc Cu and rhombohedral Sb.", "Our list of phases has no other structure of this formula, so none was compared."], "values": {"formation_energy_eV_per_atom": 0.087, "energy_above_hull_meV_per_atom": 87, "cohesive_energy_eV_per_atom": 3.27, "band_gap_eV": 0.0, "states_at_fermi_level_per_eV_per_atom": 0.4, "unenhanced_sommerfeld_coefficient_mJ_per_K2_per_mol_of_atoms": 0.95, "density_g_per_cm3": 8.06, "volume_Å3_per_atom": 17.89, "magnetic_order": "none", "formation_energy_with_spin_orbit_eV_per_atom": 0.089, "band_gap_with_spin_orbit_eV": 0.0, "states_at_fermi_level_with_spin_orbit_per_eV_per_atom": 0.4, "dimensions_of_bonding": 3, "is_polar": false, "nearest_neighbours_Å": {"Cu–Cu": 2.54, "Cu–Sb": 2.61}, "neighbours": {"Cu1": "6 Cu (4 at 2.54 and 2 at 2.73 Å) and 4 Sb at 2.66 Å", "Cu2": "2 Cu at 2.54 Å and 5 Sb at 2.61 to 2.78 Å", "Sb": "7 Cu at 2.61 to 2.78 Å"}, "shortest_distances_of_other_pairs_Å": {"Sb–Sb": 3.66}, "lowest_mixture_of_other_formulas": [{"formula": "Cu", "share_of_atoms": 0.6}, {"formula": "Sb", "share_of_atoms": 0.4}], "energy_above_that_mixture_meV_per_atom": 87}, "structure": {"cell": {"a": 6.044, "b": 10.833, "c": 5.465}, "sites": [["Cu", "4a", 0, 0, 0.25], ["Cu", "8j", 0.2142, 0.3826, 0], ["Sb", "8j", 0.2165, 0.6394, 0]], "relaxed_in": "r²SCAN", "before_relaxation": {"source": "a calculated one from the Alexandria database", "space_group": "C2/c", "cell": {"a": 12.234, "b": 6.113, "c": 5.462, "beta": 115.83}, "sites": [["Cu", "4e", 0, 0, 0.25], ["Cu", "8f", 0.1164, 0.2875, 0.116], ["Sb", "8f", 0.1416, 0.2832, 0.6403]]}}, "notes_on_the_results": {"notes": ["DFT reaches this structure both by itself and after a learned potential has taken the relaxation's first steps. No distortion of lower symmetry was looked for, except any that an order of spins or orbitals brings, so the crystal may be unstable against one.", "The crystal's relaxation began in space group C2/c with 10 atoms in the primitive cell, and ended within 0.03 Å of the higher symmetry of space group Ibam.", "No lower state came from starting with parallel spins."]}, "run_times": {"relaxation_and_ground_state": ["The learned potential PET-MAD, first guess at the structure, which DFT may not use (10 atoms): 13 s on 4 vCPUs (AMD EPYC).", "r²SCAN single point, 3 runs (10 atoms): from 15 s (200 k-points, light settings) to 20 s (60 k-points, spin-polarised) on 4 vCPUs (Intel Xeon), summing to 54 s.", "r²SCAN single point, 2 runs (10 atoms, 200 k-points, spin-polarised, light settings): 11 to 14 s each on 16 vCPUs (Intel Xeon).", "r²SCAN relaxation, 3 runs (10 atoms): from 8 s (75 k-points, 4 steps) to 34 s (216 k-points, 8 steps) on 16 vCPUs (Intel Xeon), summing to 69 s.", "r²SCAN single point with band energies (10 atoms, 245 k-points, bands at 320 k-points): 36 s on 16 vCPUs (Intel Xeon).", "r²SCAN single point with density of states (10 atoms, 135 k-points, 1,080-point k-mesh for the density of states): 22 s on 16 vCPUs (Intel Xeon).", "r²SCAN+SOC single point with density of states (10 atoms, 135 k-points, 1,080-point k-mesh for the density of states): 85 s on 16 vCPUs (Intel Xeon).", "Together these used 68 vCPU-minutes."]}}